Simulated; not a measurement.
{"step": "Ta(N(CH3)2)4* → Ta(N(CH3)2)3* + N(CH3)2*", "face": "TaSi₂(10-12)", "about": "Part of a network of reactions for the thermal atomic layer deposition of TaSi2 on itself. The slab was cut from the crystal at rev-vdW-DF2's lattice (a = 4.800, c = 6.586 Å), and is 7.6 Å thick, with its lowest 52% of atoms held and Si outermost. In rev-vdW-DF2 it had the lowest surface energy of 24 endings of 6 low-index faces that aren't polar, each in its smallest cell, at chemical potentials midway between those of the film's equilibria with its two neighbouring solids. In rev-vdW-DF2's tests of this slab with Cl, CO and an adatom, a finer k-mesh than the energies' moved an energy of adsorption by up to 0.009 eV (0.6%), a wider cell (where the site was the same) by 0.01 eV (0.7%), and more held layers by 0.06 eV (3.8%), where the percentages are of those energies' mean size.", "method": "Plane-wave PAW DFT in our DFT code. rev-vdW-DF2 made the structures and vibrations, from starts that learned potentials proposed, and r²SCAN+rVV10, optB88-vdW and RPBE are single points on those structures. optB88-vdW is close kin to rev-vdW-DF2, so their agreement shows little, and RPBE has no dispersion, so it binds large fragments too weakly. A star marks what is adsorbed. Each fragment is alone in its cell on a clean face, where a film that grows is crowded and rough. Energies are electronic, with no zero-point energy unless they say so. The slab is Ta36Si80, with its lowest 60 atoms held, in a cell of 2.04 nm² by 25 Å, with a dipole correction. Its k-mesh is 2×2 shifted for structures and 2×2 shifted for energies, which are extrapolated from a Gaussian smearing of 0.2 eV. Each energy had a search for lower electronic states. rev-vdW-DF2's also tested for a magnet, and the other methods have spin only where it found one. Wavenumbers are with the slab held still, so by the reduced mass the stretch of a bond to one of its atoms is too low, by up to about half where that atom is much the lighter. Reactants and products are each at their lowest found, and apart, from runs that aren't among those timed here. Atoms count as bonded within 1.22 times the sum of their covalent radii plus 0.1 Å, and hollows of different stacking aren't told apart.", "search": "The learned potential PET-MAD began 18 scans and 40 guesses with the bonds half made, and refined the lowest, which it also tried at 24 other places. Another learned potential climbed from 32 copies of the lowest tops. DFT tried 2 of the lowest paths, and a lower one may exist. Moves between sites and conformers are taken to be faster than the step. One calculator jumped between all these structures, which is the likely cause of any warning on its trajectory's energy.", "known_errors": ["Against 15 barriers of small molecules on Ru, Rh, Ir and NiAl, derived from measurements (three are those of functionals that match molecular beams, one of them RPBE), the mean absolute error was 0.41 eV (46% of the mean size) in rev-vdW-DF2, 0.50 (55%) in r²SCAN+rVV10, 0.35 (39%) in optB88-vdW and 0.16 (18%) in RPBE. On average rev-vdW-DF2 put the 7 from the gas 0.56 eV (77%) too low, the 5 splittings on the surface 0.29 eV (31%) too low and the 3 recombinations 0.28 eV (22%) too high. In rev-vdW-DF2, 29 differences between them of over 0.2 eV (0.87 on average) were 58% off, and 86% had the right sign. So rev-vdW-DF2 missed our pass mark (0.2 eV and 25%, with differences under 50% off and 85% right in sign). RPBE met it. Trends between faces are barely tested. No measured case had a halogen, a precursor or a large ligand, or was on Mo or a silicide.", "In all 26 whole reactions that were checked against tabulated enthalpies (of metal halides, carbonyls and RuO₄), all four methods put the way from the gaseous precursor to the film too far uphill, by a mean 1.6 to 1.9 eV a molecule (47% to 57% of the mean size). Their spread doesn't show this error, and how it's shared among the steps is unknown.", "A random 162 steps were searched again on PET-MAD alone, about three times as hard and from another seed. In rev-vdW-DF2 its top was over 0.1 eV lower (about 14% of a typical barrier) in 24, and that much higher in 11. Only 10 of the lower ones were converged saddles that lead to the products, and those were at most 0.5 eV lower.", "As a test of the program alone, VASP made r²SCAN+rVV10 single points on the same structures for 1099 steps of smaller fragments without spin. Its barriers differed from our DFT code's by a mean 0.004 eV (0.6% of their mean size), and by at most 0.03."], "outcome": "The top is a saddle that was converged on DFT's forces, with a negative curvature along its mode. DFT relaxations from its two sides gave the structures before and after it. Those could stop at 0.05 eV/Å, so either may be a shelf and no true minimum.", "top_above_the_reactants_eV": {"rev-vdW-DF2": 0.54, "r²SCAN+rVV10": 0.59, "optB88-vdW": 0.56, "RPBE": 0.66, "range": "0.12 eV, 20% of their mean size (0.05 eV without RPBE)"}, "reaction_energy_eV": {"rev-vdW-DF2": -1.77, "r²SCAN+rVV10": -1.87, "optB88-vdW": -1.6, "RPBE": -1.79, "range": "0.27 eV, 15% of their mean size (0.27 eV without RPBE)", "signs": "agree"}, "rates": {"about": "By transition-state theory, at kT/h over the highest in free energy of the top and the two sides, with no tunnelling, diffusion or count of equivalent paths. Where two fragments meet, a constant is per site, and is to be multiplied by both coverages. The adsorbate's atoms vibrate harmonically on a rigid slab, with imaginary modes and those under 50 cm⁻¹ raised to that, which understates the entropy of what is loosely bound.", "°C": [200, 300, 400], "forward": {"rev-vdW-DF2_zero_point_change_to_the_top_eV": -0.02, "rev-vdW-DF2_prefactor_over_the_top_at_300_°C_per_s": "7.1e+12", "log10_rate_constant_per_s": {"rev-vdW-DF2": [7.3, 8.3, 9.0], "r²SCAN+rVV10": [6.8, 7.9, 8.6], "optB88-vdW": [7.1, 8.1, 8.8], "RPBE": [6.0, 7.2, 8.1], "range": [1.3, 1.1, 0.9], "range_without_RPBE": [0.5, 0.4, 0.4]}}, "backward": {"rev-vdW-DF2_zero_point_change_to_the_top_eV": 0.0, "rev-vdW-DF2_prefactor_over_the_top_at_300_°C_per_s": "2.1e+12", "log10_rate_constant_per_s": {"rev-vdW-DF2": [-12.3, -8.0, -5.0], "r²SCAN+rVV10": [-13.9, -9.3, -6.1], "optB88-vdW": [-10.7, -6.7, -3.9], "RPBE": [-13.8, -9.2, -6.0], "range": [3.2, 2.6, 2.2], "range_without_RPBE": [3.2, 2.6, 2.2]}}}, "in_rev-vdW-DF2": {"apart": {"Ta(N(CH3)2)4*": "Ta to 2 Si and 1 Ta; N to 1 Si (×2)", "Ta(N(CH3)2)3*": "Ta to 5 Si and 2 Ta; N to 1 Si (×2)", "N(CH3)2*": "N to 1 Si and 1 Ta"}, "along_the_path": {"before": {"eV_against_the_top_on_the_structures_mesh": -0.37, "parting_Ta1–N15_Å": 2.31, "bonded": "Ta to 2 Si and 1 Ta; N to 1 Si (×2)"}, "top": {"eV_against_the_top_on_the_structures_mesh": 0.0, "parting_Ta1–N15_Å": 3.03, "bonded": "Ta to 2 Si and 2 Ta; N to 1 Si (×2)"}, "after": {"eV_against_the_top_on_the_structures_mesh": -0.68, "parting_Ta1–N15_Å": 3.88, "bonded": "Ta to 2 Si and 2 Ta; N to 1 Si and 1 Ta; N to 1 Si"}}, "at_the_top": {"bonds_to_the_slab_Å": {"Ta1–Si(s)": [2.86, 2.88], "Ta1–Ta(s)": [2.92, 3.65], "N15–Si(s)": [1.79], "N33–Si(s)": [1.95]}, "own_bonds_Å": {"Ta1–N6": 1.99, "C2–N6": 1.47, "N6–C7": 1.46, "C11–N15": 1.47, "N15–C16": 1.47, "Ta1–N24": 1.99, "C20–N24": 1.46, "N24–C25": 1.46, "Ta1–N33": 2.23, "C29–N33": 1.49, "N33–C34": 1.48}, "bader_charge_e": -0.54, "bader_charges_e": {"Ta1": 1.78, "C2": 0.31, "N6": -1.12, "C7": 0.32, "C11": 0.32, "N15": -1.41, "C16": 0.32, "C20": 0.31, "N24": -1.12, "C25": 0.33, "C29": 0.28, "N33": -1.34, "C34": 0.29}, "work_function_eV": {"clean": 4.95, "with_it": 3.65}, "d_band_centre_of_the_bonded_atoms_when_clean_eV": 0.62, "largest_move_of_a_slab_atom_Å": 0.21, "wavenumbers_cm-1": "182i 40 61 70 80 97 108 114 123 128 154 168 170 204 212 217 225 226 243 258 267 274 277 282 285 291 298 301 323 327 345 350 381 396 431 491 502 539 542 877 914 919 934 993 1019 1022 1031 1052 1057 1070 1071 1087 1100 1103 1109 1111 1116 1128 1132 1190 1220 1221 1227 1375 1378 1380 1384 1399 1401 1403 1407 1409 1410 1412 1419 1422 1425 1427 1433 1435 1437 1441 1445 1452 1454 1460 1465 2864 2869 2881 2891 2892 2905 2906 2911 2913 2920 2933 2936 2944 2966 2967 2985 3004 3004 3008 3009 3021 3033 3042 3043", "structure_Å": "Ta1 0.00 0.00 1.66; C2 -0.29 -1.42 4.21; H3 -0.89 -2.34 4.35; H4 0.42 -1.35 5.06; H5 -0.97 -0.56 4.26; N6 0.43 -1.47 2.93; C7 1.23 -2.69 2.91; H8 1.86 -2.74 2.02; H9 1.88 -2.75 3.81; H10 0.58 -3.59 2.91; C11 3.71 -0.43 2.50; H12 3.71 -1.40 1.98; H13 3.24 -0.56 3.49; H14 4.76 -0.12 2.64; N15 2.98 0.57 1.71; C16 3.13 1.91 2.29; H17 2.84 1.88 3.35; H18 4.18 2.26 2.24; H19 2.50 2.63 1.76; C20 -0.56 2.92 2.52; H21 -1.33 3.22 3.27; H22 -1.02 2.93 1.53; H23 0.24 3.68 2.54; N24 -0.02 1.60 2.85; C25 0.46 1.63 4.23; H26 -0.39 1.67 4.94; H27 1.07 0.75 4.47; H28 1.07 2.53 4.40; C29 -2.78 -1.54 2.26; H30 -3.79 -1.72 1.83; H31 -2.15 -2.41 2.05; H32 -2.89 -1.41 3.35; N33 -2.21 -0.30 1.67; C34 -2.99 0.84 2.20; H35 -4.07 0.64 2.05; H36 -2.74 1.76 1.68; H37 -2.80 0.96 3.28; Ta(s) 0.18 0.72 -1.16; Ta(s) 1.57 -2.20 -0.79; Si(s) -2.08 -0.34 -0.28; Si(s) 2.40 0.11 0.08"}}, "notes": ["Whatever has over nine atoms other than H is in a wider cell than the rest. Each energy is taken against its own cell's clean slab."], "run_times": ["a search for a fragment's poses with the learned potential PET-MAD (153 atoms): 1,347 s on 16 vCPUs (AMD EPYC).", "a search for a step's saddles with the learned potential PET-MAD (153 atoms): 1,975 s on 16 vCPUs (AMD EPYC).", "rev-vdW-DF2 search for a saddle and its ends in our DFT code, with the learned potential PET-MAD choosing the steps (153 atoms): 1,537 s on 16 vCPUs (AMD EPYC).", "rev-vdW-DF2 relaxation of a slab in our DFT code (116 atoms): 125 s on 16 vCPUs (AMD EPYC).", "rev-vdW-DF2 single point on a slab in our DFT code, with a search for lower electronic states, 3 runs (116 to 153 atoms): 76 to 529 s each on 16 vCPUs (AMD EPYC, Intel Xeon).", "r²SCAN+rVV10 single point on a slab in our DFT code, with a search for lower electronic states, 2 runs (116 to 153 atoms): 307 to 520 s each on 16 vCPUs (AMD EPYC, Intel Xeon).", "optB88-vdW single point on a slab in our DFT code, with a search for lower electronic states, 2 runs (116 to 153 atoms): 67 to 88 s each on 16 vCPUs (AMD EPYC).", "RPBE single point on a slab in our DFT code, with a search for lower electronic states, 2 runs (116 to 153 atoms): 66 to 138 s each on 16 vCPUs (AMD EPYC, Intel Xeon).", "searches for saddles and their ends with a learned potential, and not DFT (153 atoms): 23 s on one shared H100.", "rev-vdW-DF2 force constants of an adsorbate by finite differences in our DFT code, 7 runs (153 atoms): 1,104 to 2,962 s each on 16 vCPUs (AMD EPYC, Intel Xeon)."]}